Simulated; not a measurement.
{"formula": "Rb3KZn2Sn2", "space_group": "Pm", "property": "Mössbauer parameters", "of": {"nucleus": "119Sn"}, "method": {"name": "r²SCAN", "program": "dft", "known_error": "In our tests its isomer shifts missed 27 measured ones by 0.12 mm/s on average, and its splittings were typically a quarter off, and too large for tin(II)."}, "notes": ["The parameters are for atoms at rest. Velocities are for the γ ray of 23.87 keV. The splitting has the sign of eQVzz, for the excited level's tabulated quadrupole moment Q of −132 mb (Stone, IAEA, INDC(NDS)-0833, 2021). A site's number counts its element's sites in the structure's order.", "The isomer shift is against CaSnO₃ or SnO₂, from the density at the nucleus by a straight line that is fitted to the measured shifts of 27 sites. How well it ranks similar crystals hasn't been tested.", "Spin–orbit coupling is left out, which can move the gradients at and beside Sn. In our tests it moved some heavy elements' by next to nothing, and Bi's in Bi₂Se₃ by over half."], "values": {"sites": {"Sn1": {"isomer_shift_mm_per_s": 1.98, "quadrupole_splitting_mm_per_s": 0.17, "Vzz_1e21_V_per_m2": -1.93, "asymmetry": 0.55, "Vzz_axis": "at 84° to its shortest bond (to Zn)"}, "Sn2": {"isomer_shift_mm_per_s": 1.99, "quadrupole_splitting_mm_per_s": -0.14, "Vzz_1e21_V_per_m2": 1.75, "asymmetry": 0.03, "Vzz_axis": "at 45° to its shortest bond (to Zn)"}}, "mean_isomer_shift_mm_per_s": 1.98}, "structure": {"cell": {"a": 6.85, "b": 6.618, "c": 7.139, "beta": 107.69}, "sites": [["Rb", "1a", 0, 0, 0], ["Rb", "1a", 0.3434, 0, 0.6729], ["Rb", "1b", 0.0515, 0.5, 0.3518], ["K", "1b", 0.7143, 0.5, 0.6819], ["Zn", "2c", 0.5253, 0.2493, 0.181], ["Sn", "1a", 0.7619, 0, 0.4252], ["Sn", "1b", 0.2986, 0.5, 0.9299]], "relaxed_in": "r²SCAN", "starting_structure": "a calculated one from the Open Quantum Materials Database"}, "ground_state": {"method": "r²SCAN", "program": "dft", "energy_above_hull_meV_per_atom": 2, "magnetic_order": "none"}, "notes_on_the_results": {"notes": ["By Löwdin's projections, Sn1's valence shell holds 1.71 s and 4.06 p electrons, of which the p orbital along the axis of Vzz holds 1.44 electrons, and the two across it 1.31 each on average; Sn2's valence shell holds 1.71 s and 4.05 p electrons, of which the p orbital along the axis of Vzz holds 1.33 electrons, and the two across it 1.36 each on average. These counts move charge from anions to cations, so they compare only between sites with like neighbours, and to about 0.03 electron. In our tests an imbalance of under 0.2 electron followed the gradient poorly. In a few test crystals an s electron was worth about +3.6 mm/s of shift, and a p electron −0.4.", "The remaining notes are on the crystal's structure and ground state.", "At its size, the gap in r²SCAN is typically 20 to 40% too narrow, by our tests, and can be under half the real one."]}, "run_times": {"this_property": ["r²SCAN single point with electric field gradients (8 atoms, 150 k-points): 28 s on 4 vCPUs (Intel Xeon).", "r²SCAN single point (8 atoms, 150 k-points): 44 s on 4 vCPUs (Intel Xeon).", "Together these used 4.8 vCPU-minutes."]}}